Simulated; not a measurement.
{"material": "amorphous Ge₂₇Sb₂₅S₂₄Se₂₄", "family": "selector and phase-change alloys", "design": {"base": "Ge", "second": "Sb", "second_percent": 25, "third": "S", "third_percent": 24, "fourth": "Se", "fourth_percent": 24}, "nominal_atomic_percent": {"Ge": 27.0, "S": 24.0, "Sb": 25.0, "Se": 24.0}, "method": "One cell of this glass, which learned potentials quenched from the melt and DFT then relaxed. One cell's values scatter about the glass's. The melts were cooled under a load, which was chosen to bring six trial glasses near their measured densities. So fast a quench leaves more disorder than a real glass has, and the composition may really crystallise or unmix. VASP then calculated the cells in r²SCAN+rVV10 at one k-point, without spin. A cell counts as relaxed if no force is over 0.15 eV/Å. A learned potential proposes how the ions follow a strain or a field, and directions in which it slides are pinned. That can leave one cell's modulus a fifth too high. The moduli are Voigt's averages, an upper bound. Neighbours are counted within 0.4 Å of the sum of their covalent radii but not across four-membered rings, and their means are over the atoms. The mean bond length averages each kind of bond's median. The formation energy is from the elements' crystals and molecules, whose runs had their own cutoff and k-meshes, with no correction. The electrons' responses are plain r²SCAN's. The spectrum is of independent electrons on a finer mesh, with the empty bands raised by HSE06's shift. Tauc's line is fitted where α is 100,000 to 400,000 per cm. The index is at 1550 nm, from that spectrum alone. The index leaves out the defects' absorption, below the Tauc gap or under 0.25 eV in r²SCAN. A nearly gapless cell's index can be a fifth from the others'.", "check_against_measurements": {"summary": "Against measurements on chalcogenide films and glasses, this method's mean error, and its root-mean-square error in a change, were: density 3% low and 4% (32 cases, and 1 with no value); Young's modulus 14% low and 20% (32 cases); index 7% high and 11% (18 cases); dielectric constant κ 4% high and 24% (8 cases, and 2 with no value); Tauc gap 22% low and 29% (27 cases). Over amorphous materials of all sorts, they were 1% high and 2% for 50 bond lengths, and 1% high and 13% for 53 coordination numbers. Between like materials the Tauc gap did no better than predicting no change. There were too few cases to judge dielectric constant κ. No formation energy or thermal conductivity was compared.", "properties": {"density": {"bar": "met", "least_change_taken_as_resolved": "10%"}, "Young's modulus": {"bar": "missed, with an error in a change of 20%, against a bar of 13% and 44% for predicting no change", "least_change_taken_as_resolved": "22%"}, "refractive index": {"bar": "missed, with an error in a change of 11%, against a bar of 3.5% and 22% for predicting no change", "least_change_taken_as_resolved": "13%"}, "mean bond length": {"bar": "missed, with an error in a change of 2.7% among films, against a bar of 2% and 22% for predicting no change", "least_change_taken_as_resolved": "4%"}, "mean coordination number": {"bar": "missed, with an error in a change of 13% (15% among films), against a bar of 10% and 69% for predicting no change", "least_change_taken_as_resolved": "17%"}}, "failed": {"Tauc gap, between like materials": "an error in a change of 29%, against a bar of 9% and 24% for predicting no change"}}, "atoms_in_the_cell": {"Ge": 28, "S": 25, "Sb": 26, "Se": 25}, "density_g_per_cm3": 4.575, "youngs_modulus_gpa": 24.324, "mean_coordination": 2.846, "mean_bond_length_angstrom": 2.524, "formation_energy_ev_per_atom": -0.13, "static_dielectric_constant": 26.763, "refractive_index": 3.568, "tauc_gap_ev": 0.911, "bulk_modulus_gpa": 18.25, "shear_modulus_gpa": 9.517, "electronic_dielectric_constant": 11.407, "hse06_gap_between_levels_at_gamma_ev": 0.921, "failures": [], "structure_from_the_learned_potential": {"cubic_cell_side_angstrom": 14.163, "positions_angstrom": {"Ge": [[11.863, 11.127, 1.947], [8.321, 4.018, 1.697], [4.126, 5.43, 10.197], [12.169, 4.03, 13.795], [2.721, 0.747, 13.517], [11.892, 5.646, 3.965], [11.732, 12.845, 3.789], [9.089, 13.323, 9.347], [7.312, 10.999, 6.291], [1.865, 11.695, 0.115], [2.939, 1.069, 7.491], [2.8, 9.504, 2.277], [1.795, 3.705, 12.139], [10.105, 0.889, 1.091], [5.909, 12.341, 9.268], [5.672, 12.774, 12.94], [10.382, 9.679, 5.062], [7.976, 13.755, 12.755], [11.156, 5.192, 8.549], [4.512, 6.067, 2.673], [11.513, 1.213, 10.138], [0.404, 13.941, 5.272], [0.471, 3.469, 0.074], [8.079, 12.205, 2.494], [1.678, 4.377, 4.972], [13.847, 10.479, 0.423], [0.505, 3.031, 10.093], [10.174, 7.75, 10.855]], "S": [[3.589, 2.341, 12.237], [0.535, 9.078, 1.982], [13.008, 0.529, 3.837], [7.863, 11.549, 10.01], [4.442, 13.85, 0.34], [5.731, 4.757, 1.26], [4.705, 13.446, 10.912], [3.001, 13.004, 7.143], [12.507, 5.994, 0.86], [8.659, 5.422, 13.826], [8.398, 10.493, 4.22], [3.056, 4.212, 8.67], [9.663, 11.11, 1.163], [9.966, 2.112, 11.494], [11.555, 13.899, 14.055], [6.303, 13.907, 7.684], [13.198, 1.866, 11.415], [3.043, 4.347, 3.066], [11.227, 3.899, 5.315], [13.958, 4.142, 3.631], [4.83, 7.404, 9.462], [7.942, 8.025, 11.188], [7.98, 0.947, 0.417], [7.892, 2.458, 4.952], [4.675, 10.607, 8.935]], "Sb": [[3.903, 13.088, 4.902], [9.347, 13.554, 6.734], [8.925, 4.473, 5.942], [5.28, 2.082, 8.201], [7.883, 1.194, 10.624], [5.51, 2.902, 5.362], [13.454, 8.252, 12.924], [10.057, 7.672, 6.845], [9.588, 7.321, 1.123], [4.171, 8.616, 6.167], [11.076, 9.403, 8.886], [11.651, 1.258, 7.428], [13.45, 3.869, 7.871], [7.133, 6.489, 9.42], [2.742, 11.736, 10.424], [0.115, 9.399, 5.199], [1.267, 5.939, 7.469], [10.994, 5.225, 11.233], [13.676, 13.308, 7.762], [11.559, 11.783, 6.244], [13.787, 8.295, 8.966], [10.202, 12.162, 12.918], [3.077, 9.868, 12.556], [6.302, 6.581, 13.804], [6.125, 7.162, 4.565], [0.763, 5.561, 1.765]], "Se": [[1.405, 0.862, 9.279], [9.662, 14.041, 3.333], [7.552, 8.67, 7.181], [13.187, 7.119, 6.006], [1.009, 10.049, 7.552], [1.636, 12.368, 3.878], [2.675, 5.903, 11.986], [11.002, 2.986, 1.649], [1.947, 1.748, 5.341], [6.176, 4.482, 10.918], [10.924, 8.849, 12.845], [9.036, 5.86, 3.238], [0.034, 9.928, 10.993], [2.326, 8.029, 4.406], [13.397, 6.072, 11.131], [5.56, 10.471, 13.197], [5.113, 10.724, 4.803], [11.62, 9.018, 3.159], [11.257, 12.959, 10.401], [1.402, 1.538, 1.14], [9.352, 3.534, 8.325], [1.311, 13.309, 12.434], [7.212, 8.408, 1.243], [3.566, 7.459, 0.959], [5.506, 5.326, 6.347]]}}, "structure_relaxed_by_dft": {"cubic_cell_side_angstrom": 14.251, "positions_angstrom": {"Ge": [[11.918, 11.149, 2.014], [8.436, 4.14, 1.741], [4.27, 5.428, 10.171], [12.27, 4.025, 13.894], [2.755, 0.908, 13.617], [12.013, 5.393, 3.899], [11.65, 12.86, 3.823], [9.083, 13.345, 9.386], [7.393, 11.064, 6.378], [1.836, 12.073, 0.324], [2.781, 0.999, 7.588], [2.94, 9.639, 2.206], [1.786, 3.821, 12.184], [10.149, 0.925, 1.062], [5.874, 12.412, 9.361], [5.65, 12.946, 13.079], [10.168, 9.322, 5.059], [7.95, 13.891, 12.839], [11.375, 4.905, 8.683], [4.59, 6.236, 2.6], [11.548, 1.167, 10.166], [0.3, 13.789, 5.447], [0.515, 3.668, 0.115], [8.099, 12.203, 2.379], [1.937, 4.269, 5.099], [13.928, 10.742, 0.485], [0.519, 3.012, 10.129], [10.267, 7.756, 10.857]], "S": [[3.6, 2.474, 12.288], [0.638, 9.246, 1.953], [13.091, 0.307, 3.893], [7.832, 11.611, 10.123], [4.513, 14.154, 0.36], [5.9, 4.869, 1.284], [4.676, 13.574, 11.037], [2.953, 13.02, 7.346], [12.562, 5.988, 0.877], [8.861, 5.494, 13.955], [8.446, 10.695, 4.197], [3.226, 4.141, 8.664], [9.769, 11.08, 1.126], [9.979, 2.115, 11.471], [11.568, 13.95, 14.132], [6.241, 13.92, 7.795], [13.196, 1.953, 11.435], [3.058, 4.589, 2.994], [11.188, 3.72, 5.308], [14.2, 4.086, 3.718], [4.881, 7.435, 9.405], [8.037, 8.122, 11.107], [8.063, 1.147, 0.295], [7.768, 2.513, 4.982], [4.614, 10.658, 9.196]], "Sb": [[3.846, 13.116, 5.098], [9.35, 13.628, 6.777], [8.942, 4.496, 5.914], [5.036, 2.25, 8.229], [7.902, 1.167, 10.605], [5.376, 2.981, 5.333], [13.45, 8.542, 13.197], [10.893, 7.075, 7.059], [9.826, 7.43, 1.146], [4.299, 8.767, 6.223], [11.379, 9.206, 8.862], [11.695, 1.152, 7.456], [13.663, 3.724, 7.786], [7.224, 6.664, 9.279], [2.717, 11.924, 10.604], [0.373, 9.7, 5.23], [1.109, 6.006, 7.231], [11.094, 5.242, 11.302], [13.433, 13.035, 7.785], [11.396, 11.653, 6.237], [14.092, 8.31, 9.389], [10.154, 12.25, 13.023], [2.944, 10.128, 12.829], [6.515, 6.644, 13.874], [6.212, 7.274, 4.572], [0.818, 5.693, 1.949]], "Se": [[1.325, 0.805, 9.438], [9.618, 14.104, 3.244], [7.593, 8.723, 7.053], [13.295, 7.038, 5.847], [1.242, 10.045, 7.574], [1.58, 12.156, 4.099], [2.725, 5.989, 11.858], [11.158, 2.935, 1.689], [1.695, 1.553, 5.468], [6.365, 4.567, 10.82], [10.877, 8.933, 12.863], [9.166, 5.993, 3.297], [14.116, 10.23, 11.241], [2.461, 8.229, 4.385], [13.498, 6.165, 11.195], [5.46, 10.65, 13.39], [5.182, 10.877, 4.853], [11.745, 9.039, 3.181], [11.244, 12.987, 10.472], [1.452, 1.709, 1.157], [9.335, 3.58, 8.347], [1.307, 13.564, 12.58], [7.39, 8.517, 1.17], [3.616, 7.553, 0.85], [5.35, 5.433, 6.255]]}}, "run_times": ["melt and quench on a learned NEP in LAMMPS, and an anneal on PET-MAD-S 1.6, 6 runs (96 to 104 atoms): 989 to 1,549 s each on 4 vCPUs (AMD EPYC).", "r²SCAN+rVV10 relaxation in VASP, 6 runs (96 to 104 atoms): 461 to 2,947 s each on 16 vCPUs (AMD EPYC, Intel Xeon).", "r²SCAN response to a field in VASP, 4 runs (96 to 104 atoms): 1,153 to 3,457 s each on 16 vCPUs (AMD EPYC, Intel Xeon).", "r²SCAN+rVV10 force constants in VASP, 4 runs (96 to 104 atoms): 449 to 819 s each on 16 vCPUs (AMD EPYC, Intel Xeon).", "r²SCAN+rVV10 elastic constants in VASP, 6 runs (96 to 104 atoms): 638 to 1,421 s each on 16 vCPUs (AMD EPYC, Intel Xeon).", "HSE06 levels in VASP, 4 runs (96 to 104 atoms): 177 to 248 s each on 16 vCPUs (AMD EPYC, Intel Xeon).", "r²SCAN optical spectrum in VASP, 4 runs (96 to 104 atoms): 375 to 641 s each on 16 vCPUs (AMD EPYC, Intel Xeon)."]}